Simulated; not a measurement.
{"formula": "CaNb2O3(PO4)2", "space_group": "C2/c", "property": "elastic stiffness", "method": {"name": "r²SCAN, from the stresses under strains of about 1% with the atoms relaxed, at 0 K", "program": "dft", "known_error": "In our tests of r²SCAN on semiconductors and insulators without moments, the bulk modulus was typically 6% from the measured one (167 crystals), and the shear modulus 4%, mostly too high (57)."}, "notes": ["The constants are the independent ones, in Voigt's notation, with x along a and y in the plane of a and b.", "The first three moduli are a polycrystal's, as Hill's means of Reuss's and Voigt's bounds, and they give the sound speeds and the Debye temperature. The hydrostatic bulk modulus is a single crystal's, in the limit of zero pressure. The minimum conductivity is Cahill's estimate of what vibrations alone would carry in the same solid fully disordered, at high temperature, and isn't the crystal's.", "An elastically stable crystal can still have unstable vibrations.", "The remaining notes are on the crystal's structure and ground state.", "In a wide-gap oxide of Ti, V, Nb, Ta, Mo or W, the gap in r²SCAN is typically 0 to 15% below the measured edge of absorption, by our tests."], "values": {"bulk_modulus_GPa": 94.4, "shear_modulus_GPa": 52.7, "young_modulus_GPa": 133, "poisson_ratio": 0.26, "elastically_stable": true, "elastic_constants_GPa": {"C11": 265, "C12": 55.0, "C13": 65.3, "C22": 140, "C23": 44.8, "C33": 162, "C44": 40.6, "C55": 54.9, "C66": 49.1, "C15": -10.4, "C25": -15.1, "C35": -6.8, "C46": 13.3}, "density_g_per_cm3": 3.65, "hydrostatic_bulk_modulus_GPa": 89.1, "bulk_modulus_bounds_GPa": [89.1, 99.7], "shear_modulus_bounds_GPa": [49.7, 55.7], "universal_anisotropy_index": 0.73, "bulk_over_shear_modulus": 1.79, "young_moduli_along_x_y_z_GPa": [228, 119, 138], "linear_compressibilities_along_x_y_z_per_TPa": [1.73, 5.42, 4.07], "longitudinal_sound_speed_km_per_s": 6.72, "transverse_sound_speed_km_per_s": 3.8, "mean_sound_speed_km_per_s": 4.22, "debye_temperature_K": 532, "minimum_lattice_thermal_conductivity_W_per_m_K": 1.4}, "structure": {"cell": {"a": 14.952, "b": 10.811, "c": 5.231, "beta": 93.72}, "sites": [["Ca", "4e", 0, 0.106, 0.25], ["Nb", "8f", 0.1246, 0.3804, 0.2377], ["P", "8f", 0.1476, 0.1671, 0.7452], ["O", "4e", 0, 0.3327, 0.25], ["O", "8f", 0.0842, 0.0689, 0.6342], ["O", "8f", 0.1117, 0.4751, 0.9267], ["O", "8f", 0.1191, 0.2141, 0.006], ["O", "8f", 0.1495, 0.2752, 0.5526], ["O", "8f", 0.2439, 0.1155, 0.7862]], "relaxed_in": "r²SCAN", "starting_structure": "a calculated one from the Materials Project"}, "ground_state": {"method": "r²SCAN", "program": "dft", "energy_above_hull_meV_per_atom": 0, "magnetic_order": "none"}, "run_times": {"this_property": ["r²SCAN relaxation in a fixed cell for the elastic constants, 9 runs (32 atoms, 48 k-points): from 24 s (6 steps) to 59 s (8 steps) on 16 vCPUs (AMD EPYC), summing to 5.6 min."]}}